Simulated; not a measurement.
{"formula": "RuS2", "space_group": "Pnnm", "property": "Bader charges", "method": {"name": "r²SCAN, with Bader's analysis of the density", "program": "our DFT code", "known_error": "In our tests on over 100 crystals, our DFT code's and VASP's mean charges of an element differed by 0.01 e in the median, and by about 0.3 e at most, in perchlorates, where our DFT code's match a calculation with all the electrons."}, "notes": ["A Bader charge is not an oxidation state: in a salt it's usually smaller, and in an alloy it also counts how the atoms share the space.", "Our own script averages the atoms' charges, and gives any maximum of the density on a bond between two like atoms of a non-metal or metalloid to those atoms."], "caution": "The crystal's structure or ground state is in some doubt; see the notes after the results.", "values": {"mean_charges_e": {"Ru": 0.68, "S": -0.34}, "mean_basin_volumes_Å3": {"Ru": 13.8, "S": 16.2}}, "structure": {"cell": {"a": 4.563, "b": 5.648, "c": 3.579}, "sites": [["Ru", "2a", 0, 0, 0], ["S", "4g", 0.1969, 0.3824, 0]], "relaxed_in": "r²SCAN", "starting_structure": "a calculated one from the Alexandria database"}, "ground_state": {"method": "r²SCAN", "program": "our DFT code", "energy_above_hull_meV_per_atom": 31, "magnetic_order": "none"}, "notes_on_the_results": {"notes": ["The remaining notes are on the crystal's structure and ground state.", "The crystal lies 31 meV per atom above another structure of this formula, a measured one (COD 9016356) in space group Pa-3.", "At its size, the gap in r²SCAN is typically 20 to 40% too narrow, by our tests, and can be under half the real one."]}, "run_times": {"this_property": ["Our DFT code, r²SCAN single point with Bader charges (6 atoms, 400 k-points): 8 s on 4 vCPUs (AMD EPYC)."]}}